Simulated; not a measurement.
{"formula": "Ta2CrB2", "space_group": "P4/mbm", "property": "electron–phonon coupling and superconductivity", "method": {"name": "Harmonic phonons and their coupling to the electrons by linear response in PBEsol, with spin–orbit coupling, and then the isotropic Eliashberg equations, with an assumed μ* of 0.13, the conventional value (arXiv:cond-mat/9604124), which we take at the phonons' root mean square energy", "program": "dft", "known_error": "In our tests on 11 heavy superconductors it gave 0.4 to 3.4 times the measured transition temperatures, and typically 0.8 times."}, "notes": ["The mesh of phonons stands for a supercell 12 Å wide. The electrons' smearing of 0.4 eV, with which the phonons were calculated, can hide a weak charge-density wave. For the sums over the Fermi surface, the phonons and their coupling were interpolated onto a much denser mesh.", "With an eighth of the points on the mesh for the Fermi surface, λ comes out within 1%. The full mesh's density of states is within 3% of the converged one. The phonons' own mesh wasn't refined. At q = (0, 0, 0.5), q = (0.5, 0, 0) and q = (0.5, 0.5, 0.5) in the reciprocal axes of the cell that is given, where a distortion would double the primitive cell, the phonons are merely interpolated, so an instability there could be missed.", "A transition temperature of zero means that none was found down to 0.1 K.", "It's in PBEsol since we don't run r²SCAN's linear response with spin–orbit coupling."], "caution": "Some of these results are doubtful; see the notes after them.", "values": {"electron_phonon_coupling_lambda": 0.15, "lambda_by_the_element_that_moves": {"Ta": 0.07, "Cr": 0.05, "B": 0.02}, "three_lowest_branches_share_of_lambda_percent": 13, "most_strongly_coupled_share_of_the_zone_that_gives_half_of_lambda_percent": 27, "superconducting_temperature_K": 0.0, "superconducting_temperature_at_other_mu_star_K": {"0.10": 0, "0.16": 0}, "superconducting_temperature_anisotropic_K": 0.0, "sommerfeld_coefficient_with_phonon_enhancement_mJ_per_K2_per_mol_of_formula_units": 3.5, "states_of_both_spins_at_fermi_level_per_eV_per_atom": 0.26, "plasma_energy_eV": 2.4, "root_mean_square_fermi_speed_1e6_m_per_s": 0.31, "coupling_weighted_logarithmic_mean_phonon_energy_meV": 29, "coupling_weighted_root_mean_square_phonon_energy_meV": 39, "lambda_times_mean_square_phonon_energy_meV2": 220, "phonon_energy_below_which_half_of_lambda_lies_meV": 32, "highest_phonon_energy_meV": 86}, "structure": {"cell": {"a": 5.916, "c": 3.223}, "sites": [["Ta", "4g", 0.1808, 0.6808, 0], ["Cr", "2b", 0, 0, 0.5], ["B", "4h", 0.3889, 0.8889, 0.5]], "relaxed_in": "r²SCAN", "starting_structure": "a calculated one from the Materials Project"}, "ground_state": {"method": "r²SCAN", "program": "dft", "energy_above_hull_meV_per_atom": 0, "magnetic_order": "none"}, "notes_on_the_results": {"notes": ["The values aren't for the structure given, but for the one to which it relaxes again in PBEsol without spin–orbit coupling, where its volume is 1.3% smaller.", "The density of states is averaged over much less than 0.1 eV, and a mean over that range differs from it."]}, "run_times": {"this_property": ["PBEsol single point, 2 runs (10 atoms): 5 s (80 k-points) and 10 s (784 k-points) on 4 vCPUs (Intel Xeon).", "PBEsol relaxation (10 atoms, 350 k-points, 6 steps): 23 s on 4 vCPUs (Intel Xeon Platinum 8124M).", "PBEsol+SOC DFPT electron–phonon coupling with its ground state, Boltzmann resistivity and Eliashberg equations (10 atoms, 324 k-points, 12-point q-mesh, 6,144-point fine k- and q-mesh): 8.5 h on 60 vCPUs (Intel Xeon).", "Together these used 511 vCPU-hours."]}}